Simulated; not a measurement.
{"formula": "LaHgSi", "space_group": "Cmcm", "property": "optical response and colour of a metal", "method": {"name": "r²SCAN", "program": "dft", "known_error": "In our tests on 21 metals, its reflectance near 633 nm missed the measured one by 4 percentage points in the median, but by 19 to 28 in copper, TiN and AuAl₂, and in an earlier test by 38 in VN."}, "notes": ["The spectrum is that of independent particles, without local fields or spin–orbit coupling. The free electrons' damping isn't calculated, but taken as 0.1 eV. The transitions between bands are smeared by 0.1 eV, and their lifetimes, which would smooth peaks and dips, are left out.", "A reflectance is a flat surface's at normal incidence, and the colour is that of its mirror reflection in daylight. They and ε are means over polarisations. The film is free-standing and has that mean ε, and the sunlight is AM1.5G. The sphere is far smaller than the wavelength, and a value for a range is a mean over photon energy. The dip is the lowest clear local minimum from 390 to 750 nm, and its place is only rough.", "r²SCAN misplaces the f levels of La, so the transitions from or to them are unreliable.", "The lowest plasmon is taken as the first energy at which ε₁ rises through zero with an ε₂ under 2, or under 5 if that zero is sharp. The strongest peak of energy loss can lie far higher. Over 8 eV ε₁ often grazes zero, so the plasmon can be many eV wide, and another zero could have counted. Its energy hasn't been tested against measurement."], "structure": {"cell": {"a": 4.318, "b": 17.162, "c": 4.027}, "sites": [["La", "4c", 0, 0.101, 0.25], ["Hg", "4c", 0, 0.2902, 0.25], ["Si", "4c", 0, 0.4627, 0.25]], "relaxed_in": "r²SCAN", "starting_structure": "a calculated one from the Open Quantum Materials Database"}, "values": {"unscreened_plasma_energy_of_free_electrons_eV": 4.23, "least_unscreened_plasma_energy_over_polarisations_eV": 3.27, "polarisation_of_plasmon_and_onset": "along c", "lowest_plasmon_eV": 12.21, "interband_onset_eV": null, "reflectance_percent": {"450 nm": 49, "550 nm": 60, "633 nm": 63, "650 nm": 62}, "permittivity_at_633_nm": {"ε1": -5.1, "ε2": 24}, "dip_in_reflectance": {"wavelength_nm": 400, "reflectance_percent": 43}, "interband_ε2": {"0.5 eV": 28, "0.75 eV": 26, "1 eV": 30, "1.25 eV": 32, "1.5 eV": 28, "2 eV": 23, "3 eV": 11, "5 eV": 7.4}, "plasmonic_quality_−ε1/ε2_at_633_nm": 0.21, "colour_CIELAB": {"L*": 82, "a*": -2, "b*": 10, "C*": 10}, "sunlight_absorbed_by_an_opaque_piece_percent": 41, "daylight_through_a_10_nm_film_percent": 24, "width_of_hyperbolic_range_eV": 0.0, "absorption_of_a_small_sphere_in_water_um2_per_um3": {"400 to 700 nm": 19, "700 to 1350 nm": 4.4}, "mean_interband_ε2_from_800_to_2500_nm": 29}, "ground_state": {"method": "r²SCAN", "program": "dft", "energy_above_hull_meV_per_atom": 18, "magnetic_order": "none"}, "notes_on_the_results": {"notes": ["The free electrons' plasma energy is 4.23 eV (3.9 along a, 3.3 along b and 5.3 along c). The plasmon is given for light polarised along c, where the crystal conducts best. That polarisation's ε₁ first rises through zero at 1.11 eV, but with an ε₂ of 33 that is too damped to count as a plasmon. The lowest zero that is sharp, or has little loss, is the plasmon at 12.21 eV.", "Up to 8 eV, the mean ε₂ of the transitions between bands has a local peak of 32 at 1.2 eV. For light polarised along c, the ε₂ of the transitions between bands is already over 1 at 0.3 eV, the lowest energy that is looked at, so no onset is given. A clear window, in which it stays under 1 just above the plasmon, is looked for only where the plasmon lies under 5 eV.", "At 633 nm, by axis, ε is −11 + 19i along a, 4.6 + 31i along b and −8.9 + 22i along c. Depending on the polarisation, it reflects 66% along a, 58% along b and 64% along c, a contrast of 8 points.", "The absorption of a small sphere of it in water has no strong, clear peak between 0.5 and 5 eV, but rises to 71 μm² per μm³ by 5 eV. The sphere's plasmon needs ε₁ near −3.5 and a small ε₂.", "From 2.74 eV to 4.36 eV, ε₁ is negative for one polarisation and positive for another, and that is the widest of several such stretches. But to count as hyperbolic it has to be larger in size than ε₂ in both, and no such range is 0.05 eV wide. Within that stretch it comes nearest at 3.55 eV, where ε is 1.6 + 8.6i along a, −2.3 + 12i along b and −1.7 + 11i along c.", "The remaining notes are on the crystal's structure and ground state.", "The crystal lies 18 meV per atom above another structure of this formula, one built by analogy with a form of LaHgGe, in space group C2/m."]}, "run_times": {"this_property": ["r²SCAN single point with independent-particle optics (6 atoms, 432 k-points, 216-point k-mesh for the optics, 102 bands, k·p interpolation between the k-points): 70 s on 4 vCPUs (Intel Xeon)."]}}